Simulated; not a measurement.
{"formula": "BN", "space_group": "P6_3/mmc", "property": "point defect", "of": {"defect": "B on N's site"}, "method": {"name": "r²SCAN+rVV10 supercell at one k-point, searched from several starting structures in PBEsol, corrected for its size, and set against HSE06's band edges", "program": "VASP 6.6.1, with our DFT code for the band edges and the permittivity, and pydefect 0.10.1 for the correction"}, "notes": ["Charges from +4 to −2 were calculated, in a supercell of 96 atoms whose images lie 10.0 Å apart. There, at one mean-value k-point, away from Γ, VASP relaxed 21 defect structures with PBEsol, and then, with r²SCAN+rVV10, the best at each charge that the defect held. A relaxation stops, often at its first step in the second functional, once it is predicted to gain under 4 meV more in the first or 8 meV in the second, and that gain is counted. One that runs out of steps may have up to 50 meV left. The size correction (after Kumagai and Oba) uses a static permittivity of 3.0 to 6.3 by axis.", "Only the nearest neighbours are listed, so longer bonds may be left out.", "The remaining notes are on the crystal's structure and ground state.", "A crystal with this formula and space group has been made, but this one began from another, predicted structure, and needn't have the same arrangement of atoms.", "The gap in r²SCAN+rVV10 is typically 20 to 30% too narrow, by our tests."], "caution": "Some of these results are doubtful; see the notes after them.", "structure": {"cell": {"a": 2.5, "c": 6.587}, "sites": [["B", "2b", 0, 0, 0.25], ["N", "2c", "1/3", "2/3", 0.25]], "relaxed_in": "r²SCAN+rVV10", "starting_structure": "a calculated one from the Alexandria database"}, "values": {"stable_charges": null, "transition_levels": null, "formation_energy_with_fermi_level_at_valence_band_top_eV": null, "formation_energy_with_fermi_level_in_mid_gap_eV": null}, "ground_state": {"method": "r²SCAN+rVV10", "program": "our DFT code", "energy_above_hull_meV_per_atom": 0, "magnetic_order": "none"}, "notes_on_the_results": {"notes": ["The band edges are HSE06's, by our DFT code, 4.9 eV apart. Aligned by the mean electrostatic potential, HSE06's valence-band top lies 0.53 eV below r²SCAN+rVV10's, and its conduction-band bottom 0.19 eV above r²SCAN+rVV10's, whose gap is 4.16 eV with the supercell's settings. Unless it is said below, a deep level stays put while those edges move, so its depth changes by that edge's shift.", "The defect's levels aren't settled, since at a charge of +4, +1 and 0 the whole cell rearranged. Started from the same rearrangement, the perfect supercell falls by 0.15 eV in PBEsol, so at the search's rough settings the crystal itself isn't stable.", "The study goes on without counting those runs of the defect, so none of the numbers below is settled. As the Fermi level rises through the gap, the defect's charge goes from +2 to +1, then 0, then −1. (+2/+1) lies 0.67 eV above the valence-band top and 4.20 eV below the conduction-band bottom. (+1/0) lies 0.79 eV above the valence-band top and 4.08 eV below the conduction-band bottom. (0/−1) lies 3.19 eV above the valence-band top and 1.68 eV below the conduction-band bottom.", "At a charge of −1, with one unpaired electron and 44% of the atoms' spin on one B, it has 3 B at 1.59 Å, where N had 3 B at 1.44 Å, and lies 0.8 Å off the site. At a charge of 0, it has 3 B at 1.62 Å, where N had 3 B at 1.44 Å, and lies 0.8 Å off the site. At a charge of +1, with one unpaired electron and 65% of the atoms' spin on three B, it has 3 B at 1.60 to 1.73 Å, where N had 3 B at 1.44 Å, and lies 0.8 Å off the site. At a charge of +2, it has 1 N at 1.59 Å and 2 B at 1.68 Å, where N had 3 B at 1.44 Å (of which 1 B is now 2.42 Å away), and lies 1.5 Å off the site.", "Formation energy, not settled: 4.61 eV with the Fermi level in mid-gap (3.14 eV at the valence-band top and 2.93 eV at the conduction-band bottom), under the conditions of growth that favour the defect most, with chemical potentials, counted from the elements at 0 K, of 0.00 eV for B and −2.81 eV for N, in equilibrium with elemental B. Under the conditions that favour it least, it costs 3.57 eV more.", "At a charge of −1 the defect can capture a hole from the valence-band top, which frees 3.19 eV. Its luminescence isn't settled, since its levels aren't, so these numbers are only for information. The atoms then move, by 1.0 amu^½ Å in mass-weighted distance, and give 0.35 eV to phonons, so the emission peaks at 2.84 eV. Of that relaxation, 0.12 eV is the correction for the cell's size, mostly for the ions' polarisation beyond it. The motion and its forces are only those within the cell. By the forces that set off that motion, the phonons' mean energy is 142 meV, and so the Huang–Rhys factor is 2.5. That makes the band 0.52 eV wide at half its height in the cold, and 0.53 eV at 300 K. The two states' parabolas cross 5.8 eV up, which is the classical barrier to capture without light. Any error in HSE06's gap passes into these energies.", "At a charge of +4, +2, +1 and 0 at least one starting structure didn't settle, or rearranged the whole cell, and is left out.", "These further numbers aren't settled. States at a charge of +1 and 0 aren't counted, since the whole cell rearranged. If they are counted, then by r²SCAN+rVV10's own states, at +4, +3, +2, +1, 0, −1 and −2, (+2/+1) lies 0.09 eV above the valence-band top, (+1/0) lies 1.30 eV above the valence-band top and (0/−1) lies 1.60 eV below the conduction-band bottom. A rearranged cell's energy may include the 0.15 eV that the perfect supercell gains too. The formation energy in mid-gap is then 4.53 eV, under the conditions of growth that favour the defect most."], "on_the_method": {"known_error": "This sort of defect wasn't checked systematically, but donors' levels deeper than 0.1 eV were 0.4 eV from measured ones on average, and anion vacancies' 0.6 eV; formation energies were 0.5 eV off for Schottky and Frenkel pairs, nearly all in halides, and a like calculation of neutral oxygen vacancies was 0.8 eV off."}}, "run_times": {"this_property": ["Our DFT code, r²SCAN single point, 2 runs (4 atoms): 3 s (324 k-points) and 4 s (1,350 k-points) on 4 vCPUs (AMD EPYC).", "Our DFT code, r²SCAN single point with band energies, 4 runs (4 atoms, 324 k-points): from 3 s (bands at 15 k-points) to 5 s (bands at 158 k-points) on 4 vCPUs (AMD EPYC), summing to 15 s.", "Our DFT code, HSE06 single point with band energies (4 atoms, 192 k-points, bands at 5 k-points): 9 s on 16 vCPUs (AMD EPYC).", "Our DFT code, r²SCAN single point with band energies (4 atoms, 720 k-points, bands at 4 k-points): 4 s on 4 vCPUs (AMD EPYC).", "Our DFT code, r²SCAN DFPT Γ-point phonons, permittivity and Born charges with their ground state (4 atoms, 324 k-points, further k-points of its own for the field's response): 11 s on 4 vCPUs (AMD EPYC).", "pydefect, finite-size charge corrections, 29 runs: 2 to 5 s each on 4 vCPUs (AMD EPYC), summing to 90 s.", "Its runs, timed or not, include those on the perfect crystal, and any on an element, but not those behind its hull of competing phases."]}}